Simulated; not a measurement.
{"formula": "Mn3Fe4V6O24", "space_group": "P-1", "property": "Bader charges", "method": {"name": "r²SCAN+U (U = 1.7 eV on Mn, 2.5 eV on Fe and 1 eV on V), with Bader's analysis of the density", "program": "our DFT code", "known_error": "In our tests on over 100 crystals, our DFT code's and VASP's mean charges of an element differed by 0.01 e in the median, and by about 0.3 e at most, in perchlorates, where our DFT code's match a calculation with all the electrons."}, "notes": ["Sites are numbered by element in the order of the structure's list, and are given only where an element's atoms differ by 0.05 e or more.", "A Bader charge is not an oxidation state: in a salt it's usually smaller, and in an alloy it also counts how the atoms share the space.", "Our own script averages the atoms' charges, and gives any maximum of the density on a bond between two like atoms of a non-metal or metalloid to those atoms.", "The remaining notes are on the crystal's structure and ground state.", "In our tests on oxides, the gap in r²SCAN with a U missed measured ones by 0.5 eV on average, and was about as often too wide as too narrow.", "r²SCAN+U can choose the wrong magnetic order, or give one to a crystal that really has none."], "values": {"mean_charges_e": {"Mn": 1.61, "Fe": 2.0, "V": 2.3, "O": -1.11}, "charges_of_unlike_sites_e": {"Mn1": 1.65, "Mn2": 1.59, "O1": -1.17, "O2": -1.13, "O3": -1.14, "O4": -0.98, "O5": -1.01, "O6": -1.15, "O7": -1.03, "O8": -1.15, "O9": -1.18, "O10": -1.19, "O11": -1.06, "O12": -1.12}, "mean_basin_volumes_Å3": {"Mn": 11.1, "Fe": 7.7, "V": 7.4, "O": 14.8}}, "structure": {"cell": {"a": 6.695, "b": 8.166, "c": 9.799, "alpha": 105.54, "beta": 106.14, "gamma": 102.47}, "sites": [["Mn", "1a", 0, 0, 0], ["Mn", "2i", 0.2856, 0.8049, 0.2942], ["Fe", "2i", 0.0461, 0.7102, 0.519], ["Fe", "2i", 0.3793, 0.455, 0.1083], ["V", "2i", 0.1026, 0.592, 0.8332], ["V", "2i", 0.2206, 0.1558, 0.7708], ["V", "2i", 0.3966, 0.2337, 0.3694], ["O", "2i", 0.0119, 0.2116, 0.6606], ["O", "2i", 0.0699, 0.5509, 0.6428], ["O", "2i", 0.1303, 0.5319, 0.1523], ["O", "2i", 0.13, 0.8023, 0.9161], ["O", "2i", 0.1824, 0.9395, 0.6906], ["O", "2i", 0.2168, 0.2038, 0.9558], ["O", "2i", 0.2366, 0.2873, 0.4684], ["O", "2i", 0.2559, 0.0246, 0.2342], ["O", "2i", 0.3317, 0.5356, 0.9226], ["O", "2i", 0.3561, 0.7624, 0.5043], ["O", "2i", 0.441, 0.3761, 0.2754], ["O", "2i", 0.4687, 0.2703, 0.7716]], "relaxed_in": "r²SCAN+U (U = 1.7 eV on Mn, 2.5 eV on Fe and 1 eV on V)", "starting_structure": "a calculated one from the Materials Project"}, "ground_state": {"method": "r²SCAN+U", "program": "our DFT code", "energy_above_hull_meV_per_atom": 0, "magnetic_order": "antiferromagnetic"}, "run_times": {"this_property": ["Our DFT code, r²SCAN+U single point with Bader charges (74 atoms, 48 k-points, spin-polarised): 6.3 min on 16 vCPUs (AMD EPYC)."]}}